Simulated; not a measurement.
{"formula": "FeCoRuAl", "space_group": "F-43m", "property": "plasma frequency and Fermi velocity", "method": {"name": "r²SCAN", "program": "The DFT code and BoltzTraP2 26.3.1", "known_error": "In our tests on 28 metals, its plasma frequencies missed the measured ones by 13% in the median and were mostly too high, most of all in the magnets Fe and FeSn, at 1.7 and 2.6 times the measured."}, "notes": ["BoltzTraP2 interpolated the bands from 145 irreducible k-points. The sums over the Fermi surface are at 300 K, without spin–orbit coupling. The plasma frequency is Drude's, unscreened. All electrons are taken to have one mean free path λ, which isn't calculated. Correlations that make electrons heavier are left out.", "These are the figures of the magnetic order that is given, and can change much with that order.", "The remaining notes are on the crystal's structure and ground state.", "r²SCAN puts the magnetic metals Cr, Fe and Co too low in energy beside many of their compounds, so one that has been made can seem unstable, most of all where that element is among its competing phases.", "r²SCAN can give a metal moments that are too large, or that the real one lacks, and can choose the wrong order."], "structure": {"cell": {"a": 5.831}, "sites": [["Fe", "4a", 0, 0, 0], ["Co", "4c", 0.25, 0.25, 0.25], ["Ru", "4d", 0.75, 0.75, 0.75], ["Al", "4b", 0.5, 0.5, 0.5]], "relaxed_in": "r²SCAN", "starting_structure": "a calculated one from the Open Quantum Materials Database"}, "values": {"plasma_frequency_eV": 4.11, "rms_fermi_velocity_1e5_m_per_s": 3.78, "resistivity_times_mean_free_path_1e-16_ohm_m2": 12.5, "spin_polarisation_of_current_percent": 43}, "ground_state": {"method": "r²SCAN", "program": "dft", "energy_above_hull_meV_per_atom": 103, "magnetic_order": "ferromagnetic"}, "notes_on_the_results": {"notes": ["The mean plasma frequency is 3.47 eV for the majority spin and 2.19 eV for the minority spin, which add in squares. In these sums the two spins have 0.17 and 0.39 states per eV and atom, with root-mean-square velocities of 5.80 and 2.42 × 10⁵ m/s. With one relaxation time, the current's spin polarisation is 43%, in favour of the majority spin."]}, "run_times": {"this_property": ["r²SCAN single point with band energies, 3 runs (4 atoms, 16×16×16 k-mesh, spin-polarised): from 24 s (bands at 145 k-points) to 39 s (bands at 320 k-points) on 4 vCPUs (Intel Xeon), summing to 88 s.", "BoltzTraP2, band interpolation and Boltzmann transport, 2 runs (4 atoms, 7 bands): 15 s (145 irreducible k-points) and 16 s (56 irreducible k-points) on 4 vCPUs (AMD EPYC).", "Together these used 7.9 vCPU-minutes."]}}